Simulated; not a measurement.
{"formula": "Sr2Pd5Sb2", "space_group": "P4/mmm", "property": "Mössbauer parameters", "of": {"nucleus": "121Sb"}, "method": {"name": "r²SCAN", "program": "dft", "known_error": "In our tests its isomer shifts missed 16 measured ones by 0.5 mm/s on average, and its quadrupole couplings missed 83 measured ones of various elements, three of them Sb's, by 10% in the median."}, "notes": ["The parameters are for atoms at rest. Velocities are for the γ ray of 37.13 keV. The coupling is eQVzz, for the ground level's tabulated quadrupole moment Q of −543 mb (Stone, IAEA, INDC(NDS)-0833, 2021).", "The isomer shift is against InSb, from the density at the nucleus by a straight line that is fitted to the measured shifts of 16 sites. In our tests that line put InSb itself at +0.47 mm/s, and not at zero. How well it ranks similar crystals hasn't been tested.", "Spin–orbit coupling is left out, which can move the gradients at and beside Sb. In our tests it moved some heavy elements' by next to nothing, and Bi's in Bi₂Se₃ by over half."], "structure": {"cell": {"a": 4.763, "c": 8.701}, "sites": [["Sr", "1a", 0, 0, 0], ["Sr", "1b", 0, 0, 0.5], ["Pd", "1c", 0.5, 0.5, 0], ["Pd", "4i", 0, 0.5, 0.2086], ["Sb", "2h", 0.5, 0.5, 0.3259]], "relaxed_in": "r²SCAN", "starting_structure": "a calculated one from the Alexandria database"}, "values": {"sites": {"Sb": {"isomer_shift_mm_per_s": 1.52, "quadrupole_coupling_mm_per_s": -8.36, "Vzz_1e21_V_per_m2": 19.1, "asymmetry": 0, "Vzz_axis": "along c (towards a neighbouring Pd)"}}}, "ground_state": {"method": "r²SCAN", "program": "dft", "energy_above_hull_meV_per_atom": 100, "magnetic_order": "none"}, "notes_on_the_results": {"notes": ["By Löwdin's projections, Sb's valence shell holds 1.48 s and 3.51 p electrons, of which the p orbital along the axis of Vzz holds 1.05 electrons, and the two across it 1.23 each on average. These counts move charge from anions to cations, so they compare only between sites with like neighbours, and to about 0.03 electron. In our tests an imbalance of under 0.2 electron followed the gradient poorly. In a few test crystals an s electron was worth about −19 mm/s of shift, and a p electron +1."]}, "run_times": {"this_property": ["r²SCAN single point with electric field gradients (9 atoms, 1,944 k-points): 15 s on 16 vCPUs (Intel Xeon).", "r²SCAN single point with electric field gradients (9 atoms, 968 k-points): 51 s on 4 vCPUs (Intel Xeon).", "r²SCAN single point (9 atoms, 432 k-points): 36 s on 4 vCPUs (Intel Xeon).", "Together these used 9.8 vCPU-minutes."]}}